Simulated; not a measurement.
{"property": "capture of carriers at a defect's level", "host": "wurtzite AlN", "formula": "AlN", "space_group": "P6_3mc", "defect": "Mg on a site of Al next to a vacancy of Al", "symbol": "Mg_Al–v_Al", "level": "(-1/-2)", "series": ["Capture at the levels of Mg_Al–v_Al in wurtzite AlN", "Capture at the (-1/-2) level of Mg_Al in wurtzite AlN, alone and with a neighbouring defect", "Capture at the (-1/-2) level of v_Al in wurtzite AlN, alone and with a neighbouring defect"], "method": "Every value is calculated by DFT, and not measured, in our plane-wave PAW DFT code. Each is under its method's name: the screened hybrid HSE06; DD-r²SCAN, which is r²SCAN with a share of 1/ε∞ = 0.236 of unscreened exact exchange; the middle-range hybrid HISS; or plain r²SCAN, whose gap is too narrow. The cell has 160 sites, on r²SCAN's lattice, with one mean-value k-point and smooth cutoffs centred on 480 eV (HSE06 and HISS) and 510 eV (DD-r²SCAN and r²SCAN). Each charge's start came from a search of many sites, shapes and spins in r²SCAN and HSE06, on an earlier build. HSE06 relaxed those starts. To find two states that a downhill path joins, one charge's structure is then given the other charge and relaxed. Each method relaxed both states at those spins, and followed each along the line through the minima, with closed shells kept unpolarised. Lower electronic states were searched for at both minima's structures, and not at the other points. The points take a looser SCF tolerance than the default, which moved a test's energy by under 0.2 meV. Where the carrier leaves its orbital on the defect, the difference of the two curves is extended as a straight line. Levels have Kumagai and Oba's correction (Phys. Rev. B 89, 195205), and count from that method's own band edges. The ions beyond the cell are added, as a second vibration that a point charge displaces, to the relaxation energies, Huang–Rhys factors, light, barriers and cross-sections. Cross-sections follow Alkauskas, Yan and Van de Walle (Phys. Rev. B 90, 075202), on each method's anharmonic curves. All take HSE06's electron–phonon coupling with the bands within 26 meV of the edge, uncorrected for the cell's charge, and a point charge's Sommerfeld factor at HSE06's harmonic mean mass. That analysis is by our own code. There is no spin–orbit coupling, dispersion term, vibrational entropy or narrowing of the gap by vibrations.", "lab_check": {"result": "This kind missed most of the marks that were set before it was compared with measurements. Only its levels passed. The figures are HSE06's, mostly for Si, Ge and GaN, and no gate oxide or silicon nitride was checked.", "levels": "Passed in HSE06 and DD-r²SCAN, and missed in the other two. 55 of 57 were found, and missed by 0.13 eV on average (10% of the gap), and by up to 0.67. DD-r²SCAN's missed by 0.13, HISS's by 0.18 and r²SCAN's by 0.28. Differences within a host missed by 0.14 eV, which is 90% of their mean size, though those over 0.2 eV had the right sign in 93% of pairs. The only three in oxides (Ga₂O₃ and ZnO) were all about 0.4 eV too shallow (34 to 71% of their depth). HSE06's gaps of GaN and AlN are 8% too narrow, and the other hybrids' 5 to 16% too wide. Oxides' gaps may be further off.", "relaxation_energies": "Missed. 20 were too large by 0.17 eV on average (53% of the measured mean), as an offset and not a factor, and the other hybrids' were larger still. In GaN about 0.07 eV of that comes from how the measured ones are defined. Changes within a host were good to 28%, and those over 0.1 eV had the right sign in 96% of pairs. Ten phonon energies were 37% too low, largely as they leave out the ions beyond the cell.", "light": "Missed. All 16 energies were too low, by 0.45 eV on average (17%; DD-r²SCAN's missed by 12% and HISS's by 11%) and by up to 1.3 in ZnO, though changes over 0.2 eV within a host all had the right sign. Ten widths in GaN were within 11% on average, but their order was unreliable.", "cross_sections": "Missed badly. 30 of 44 got a value. The 16 that release under three times their relaxation energy were off by a median factor of 10, and by up to 10⁵. The other 14 were off by a median factor of about 6,000, and by up to 10¹⁰ or more, nearly all too low, as were all 7 at attractive centres.", "barriers": "Missed. The cross-sections' own had a value for only 11, which missed by 0.02 eV on average, or as much as their size. Of the 16 classical barriers on the curves, 8 were under 0.1 eV, and the rest were 0.12 to 2.3 eV. So a high barrier or a small cross-section here doesn't show that the real capture is slow."}, "known_error": "A random sample, of 69 levels of 25 defects, was repeated in HSE06 in a cell about twice as large, at one k-point. In gaps over 2 eV the levels moved by 0.3% of the gap on average, the relaxation energies by 1.5% of their mean and the barriers by 5% of theirs. In narrower gaps those were 1.3%, 7% and 27%, the last mostly in a few cases. Cross-sections typically moved under twofold, but at worst by over 10⁵ (in Ge). By the later, fuller set of those repeats, about one in nine distances between the minima, and one in seven Huang–Rhys factors, moved by 10% or more. Searching 26 crossings in all coordinates changed their barriers by about 20% of their mean, and lowered 5 by over 0.1 eV. In a small cell, VASP's HSE06 repeated 172 sums of the two relaxation energies to 0.3% of their mean in the wider gaps, and to 0.5% in the narrower. In one more it ended in another electronic state, and was 55% higher. A barrier that rests on an extended curve is rough. Searching 61 defects again, with three times the random moves, found a lower state at 7 of their 183 stable charges (4%).", "definitions": "Q is the mass-weighted distance along the straight line from the higher charge's minimum (x = 0) to the lower's (x = 1). A charge's relaxation energy is its energy at the other's structure above its own minimum. Its phonon energy is from the cell's curvature along Q about that minimum, and its Huang–Rhys factor counts the phonons in its relaxation. A barrier on the curves is the least classical energy at which the two states meet, with the carrier at its band's edge. Tunnelling or a crossing off the line can make a real activation energy far lower, and a repulsive centre's field adds to it. Marcus's is (released − λ)²/4λ, for the mean relaxation energy λ, where the two are within twofold. A capture is inverted if it releases more than the final charge's relaxation energy. Light's energies are vertical ones, between the level and that band's edge. They're given where they lie in the gap and both charges keep the carrier on the defect, and don't show that it glows. A width is at half height, for a Gaussian. It takes one vibration along the line for all those in the cell, and so is narrower than they would give wherever soft and stiff ones both take part. A cross-section is for direct capture by many phonons alone, into one final structure, and is the coefficient over √(3kT/m), with the density-of-states mass. It leaves out capture through excited or hydrogen-like states, other vibrations, Auger capture and light, so a real one can be far larger. The carrier is taken to be in its band, though many oxides trap holes by themselves. A host's atom between the sites, with an empty site beside it, has sometimes just swung aside by about 1 Å, with its bonds whole. A small v is a vacancy.", "notes_with_values_in_HSE06_unless_they_name_another_method": ["Some of these results are doubtful; see the notes after them."], "band_gap_eV": {"HSE06": 5.59, "DD-r²SCAN": 6.65, "HISS": 6.62, "r²SCAN": 4.91}, "level_above_valence_band_eV": {"HSE06": 2.27, "DD-r²SCAN": 2.82, "HISS": 2.76, "r²SCAN": 1.81}, "distance_between_the_minima_u½Å": {"HSE06": 1.02, "DD-r²SCAN": 1.16, "HISS": 1.21, "r²SCAN": 0.91}, "longest_move_of_an_atom_Å": {"HSE06": 0.1, "DD-r²SCAN": 0.13, "HISS": 0.14, "r²SCAN": 0.08}, "part_of_each_relaxation_energy_from_ions_beyond_the_cell_eV": 0.2, "states": [{"charge": -1, "net_spin_μB": 3, "structure_in_HSE06": "One Mg lies on a 4-fold site of Al, with 4 N at 2.00 to 2.07 Å. A 4-fold site of Al is empty, 3.05 Å from the Mg.", "relaxation_energy_eV": {"HSE06": 0.6, "DD-r²SCAN": 0.69, "HISS": 0.8, "r²SCAN": 0.52}, "phonon_energy_meV": {"HSE06": 55, "DD-r²SCAN": 58, "HISS": 60, "r²SCAN": 55}, "Huang_Rhys_factor": {"HSE06": 9.0, "DD-r²SCAN": 10.0, "HISS": 12.0, "r²SCAN": 7.5}}, {"charge": -2, "net_spin_μB": 2, "structure_in_HSE06": "One Mg lies on a 4-fold site of Al, with 4 N at 1.99 to 2.07 Å. A 4-fold site of Al is empty, 3.06 Å from the Mg.", "relaxation_energy_eV": {"HSE06": 0.62, "DD-r²SCAN": 0.74, "HISS": 0.85, "r²SCAN": 0.52}, "phonon_energy_meV": {"HSE06": 61, "DD-r²SCAN": 61, "HISS": 63, "r²SCAN": 60}, "Huang_Rhys_factor": {"HSE06": 8.6, "DD-r²SCAN": 11.0, "HISS": 12.0, "r²SCAN": 7.1}}], "electron_capture": {"reaction": "Mg_Al–v_Al(-1) + e⁻ → Mg_Al–v_Al(-2)", "centre": "repulsive", "energy_released_eV": {"HSE06": 3.32, "DD-r²SCAN": 3.83, "HISS": 3.86, "r²SCAN": 3.1}, "barrier_rests_on_an_extended_curve_in": "HSE06, DD-r²SCAN, HISS and r²SCAN", "barrier_on_the_curves_eV": {"HSE06": "over 2.5", "DD-r²SCAN": "over 2.5", "HISS": "over 2.5", "r²SCAN": "over 2.5"}, "Marcus's_barrier_eV": {"HSE06": "over 2.5", "DD-r²SCAN": "over 2.5", "HISS": "over 2.5", "r²SCAN": "over 2.5"}, "emitted_light_eV": {"HSE06": 2.7, "DD-r²SCAN": 3.09, "HISS": 3.02, "r²SCAN": 2.58}, "its_width_at_0_K_eV": {"HSE06": 0.49, "DD-r²SCAN": 0.51, "HISS": 0.56, "r²SCAN": 0.46}, "absorbed_light_that_frees_the_carrier_eV": {"HSE06": 3.92, "DD-r²SCAN": 4.53, "HISS": 4.66, "r²SCAN": 3.61}, "doubts_on_the_cross_section": "In HSE06 the capture releases over three times its relaxation energy, where one vibration gives far too little, and other routes usually take over. The coupling along the line is very weak, as it is where symmetry forbids it, so other vibrations, or a band just past the edge, may carry the capture.", "direct_multiphonon_cross_section_at_300_K_cm²": {"HSE06": "under 1e-24", "DD-r²SCAN": "under 1e-24", "HISS": "under 1e-24", "r²SCAN": "under 1e-24"}, "in_HSE06": {"coupling_eV_per_u½Å": 0.0004, "coupling_taken_at": "Mg_Al–v_Al(-2)", "Sommerfeld_factor_at_300_K": 0.0077}}, "hole_capture": {"reaction": "Mg_Al–v_Al(-2) + h⁺ → Mg_Al–v_Al(-1)", "centre": "attractive", "energy_released_eV": {"HSE06": 2.27, "DD-r²SCAN": 2.82, "HISS": 2.76, "r²SCAN": 1.81}, "barrier_rests_on_an_extended_curve_in": "HSE06, HISS and r²SCAN", "barrier_on_the_curves_eV": {"DD-r²SCAN": "not found, as too few points count", "HISS": "1.2 to 2.0, by where the extension begins"}, "Marcus's_barrier_eV": {"HSE06": 1.14, "DD-r²SCAN": 1.53, "HISS": 1.14, "r²SCAN": 0.81}, "emitted_light_eV": {"HSE06": 1.68, "DD-r²SCAN": 2.12, "HISS": 1.96, "r²SCAN": 1.29}, "its_width_at_0_K_eV": {"HSE06": 0.5, "DD-r²SCAN": 0.47, "r²SCAN": 0.47}, "absorbed_light_that_frees_the_carrier_eV": {"HSE06": 2.9, "DD-r²SCAN": 3.56, "HISS": 3.6, "r²SCAN": 2.33}, "doubts_on_the_cross_section": "In HSE06 the capture releases over three times its relaxation energy, where one vibration gives far too little, and other routes usually take over. An attractive centre often captures much faster through its hydrogen-like states.", "direct_multiphonon_cross_section_at_300_K_cm²": {"HSE06": 2.6e-22, "r²SCAN": 3.8e-20}, "in_HSE06": {"coupling_eV_per_u½Å": 0.0048, "coupling_taken_at": "Mg_Al–v_Al(-1)", "Sommerfeld_factor_at_300_K": 32.0, "coefficient_at_300_K_cm³_per_s": 2.4e-15, "cross_section_cm²": {"150 K": 2.7e-22, "450 K": 5.4e-22}, "its_activation_energy_near_300_K_eV": 0.03}}, "agreement_between_methods": {"the_level_lies": {"in the gap's lower half": "HSE06, DD-r²SCAN, HISS and r²SCAN"}, "the_lower_barrier_on_the_curves_is": {"the hole's": "HSE06 and r²SCAN"}, "the_electron's_capture_is": {"inverted": "HSE06, DD-r²SCAN, HISS and r²SCAN"}, "the_hole's_capture_is": {"inverted": "HSE06, DD-r²SCAN, HISS and r²SCAN"}, "range_of_λ_among_the_hybrids_as_percent_of_its_mean": 30}, "atoms_in_HSE06": {"orbital_that_takes_the_carrier": "By Löwdin's projections at x = 0.5 and one k-point, which can make like atoms differ, it has 41% on N6 (mostly p) and 36% on N4 (mostly p), and 2% on the half of the atoms that is furthest from the defect.", "bonds_and_near_distances_that_change_most_Å_from_-1_to_-2": ["Al6–N6 1.863 → 1.795", "N1–N7 3.474 → 3.534", "Al2–N6 1.874 → 1.815", "Al5–N6 1.859 → 1.803", "Al3–N4 1.848 → 1.793", "Al1–N4 1.859 → 1.812", "N4–Al4 1.846 → 1.802", "N4–N1 3.285 → 3.325", "N4–N7 3.449 → 3.484"], "shortest_distances_between_a_vacancy's_neighbours_Å": ["N–N 3.29 → 3.32 (3.07 in the perfect crystal)", "N–N 3.32 → 3.32 (3.07 in the perfect crystal)", "N–N 3.40 → 3.42 (3.11 in the perfect crystal)", "N–N 3.45 → 3.48 (3.11 in the perfect crystal)", "N–N 3.48 → 3.47 (3.11 in the perfect crystal)", "N–N 3.47 → 3.53 (3.07 in the perfect crystal)"], "columns": "atom | place at x = 0, in Å from the defect's middle | move to x = 1, in Å | moments at x = 0 and 1, in μB | Bader charges likewise", "nearest_atoms": ["Mg1 | 0.79 0.46 1.22 | 0.01 0.01 0.01 | 0.02 0.02 | 1.69 1.69", "N1 | -0.91 -0.53 0.85 | 0.01 0.00 0.05 | 0.68 0.71 | -1.80 -1.76", "N2 | 2.44 -0.53 0.65 | 0.00 0.00 0.00 | 0.00 0.00 | -2.47 -2.47", "N3 | 0.76 2.39 0.65 | 0.00 0.00 0.00 | 0.00 0.00 | -2.47 -2.47", "N4 | -0.79 -2.40 -1.85 | 0.02 -0.02 0.02 | 0.44 0.06 | -2.05 -2.38", "N5 | 0.77 0.44 3.29 | 0.00 0.00 0.00 | 0.02 0.02 | -2.45 -2.46", "N6 | -2.51 0.53 -1.86 | 0.03 0.01 0.04 | 0.58 0.07 | -1.91 -2.37", "N7 | 0.97 0.56 -1.86 | 0.03 0.02 -0.01 | 0.66 0.71 | -1.84 -1.78", "Al1 | -0.79 -2.23 -3.70 | 0.00 -0.01 0.07 | 0.02 0.00 | 2.48 2.48", "Al2 | -2.33 0.43 -3.73 | 0.00 0.01 0.10 | 0.03 0.01 | 2.48 2.48", "Al3 | 0.78 -3.14 -1.20 | -0.03 -0.01 -0.02 | 0.02 0.00 | 2.48 2.48", "Al4 | -2.36 -3.14 -1.21 | 0.04 0.01 -0.02 | 0.02 0.00 | 2.48 2.48", "Al5 | -3.91 -0.48 -1.20 | 0.05 0.04 -0.03 | 0.02 0.01 | 2.48 2.48", "Al6 | -2.33 2.26 -1.20 | -0.03 -0.04 -0.03 | 0.03 0.00 | 2.48 2.48"]}, "curves_in_HSE06": {"columns": "x | Q in u½Å | the cell's energy in eV above its own minimum, of Mg_Al–v_Al(-1) | of Mg_Al–v_Al(-2). Brackets mark a point that the curve leaves out, as one charge's electrons are changing their state there or before it, and a dash one that wasn't obtained.", "points": ["-2.80 | -2.86 | 2.603 | –", "-2.04 | -2.09 | 1.400 | –", "-1.31 | -1.33 | 0.586 | –", "-0.61 | -0.62 | 0.131 | (0.875)", "0.00 | 0.00 | 0.000 | 0.421", "0.25 | 0.26 | 0.024 | 0.246", "0.50 | 0.51 | 0.096 | 0.112", "0.75 | 0.77 | 0.220 | 0.029", "1.00 | 1.02 | 0.397 | 0.000", "1.56 | 1.59 | 0.993 | 0.150", "2.11 | 2.15 | 1.862 | 0.611", "2.66 | 2.71 | (2.955) | 1.410", "3.23 | 3.29 | – | 2.610"]}, "host_crystal": {"primitive_cell_Å": ["3.1071 0.0000 0.0000", "-1.5536 2.6908 0.0000", "0.0000 0.0000 4.9789"], "supercell_matrix": [[-4, 0, 0], [1, -2, 2], [2, 5, 0]], "nearest_image_Å": 12.4, "means_over_directions_in_r²SCAN": {"optical_permittivity": 4.24, "static_permittivity": 8.23, "mean_longitudinal_optical_phonon_meV": 113}, "masses_of_one_band_and_valley_in_HSE06": {"electron": {"density_of_states": 0.3, "harmonic_mean": 0.3}, "hole": {"density_of_states": 1.6, "harmonic_mean": 0.64}}}, "notes_on_the_results": {"notes_with_values_in_HSE06_unless_they_name_another_method": ["In the search for starts Mg_Al–v_Al(-1) had another spin within 0.1 eV, so its spin is undecided.", "In the search for starts this pair at -2 lay above its separated parts at every Fermi level, so there it isn't bound, and would last only while they can't move.", "When the lowest Mg_Al–v_Al(-1) was given an electron, it relaxed to a state 0.07 eV above the lowest Mg_Al–v_Al(-2).", "In DD-r²SCAN the carrier moves to other atoms on the way to the valence band, and the curves follow it. Its first orbital might give a lower barrier.", "In HISS the range of the hole's barrier includes an extension from a point at which two orbitals seem to mix, which tends to be too high.", "In HISS the carrier changes its orbital on the defect between the minima. The curves keep to one orbital, so barriers beyond that change are less sure."]}, "run_times": ["HSE06 relaxation and search for lower electronic states in our DFT code, 4 runs (159 atoms): 22 to 26 s each on one H100.", "HSE06 in our DFT code: both charges' relaxations, the points of both curves, and the searches for lower electronic states (159 atoms): 135 s on one H100.", "HSE06 relaxation of the perfect supercell, and band edges in the primitive cell, in our DFT code (160 atoms): 16 s on one H200.", "HSE06 electron–phonon couplings with the band edges in our DFT code (159 atoms): 111 s on one H100.", "DD-r²SCAN in our DFT code: both charges' relaxations, the points of both curves, and the searches for lower electronic states (159 atoms): 188 s on one H100.", "DD-r²SCAN relaxation of the perfect supercell, and band edges in the primitive cell, in our DFT code (160 atoms): 17 s on one H200.", "HISS in our DFT code: both charges' relaxations, the points of both curves, and the searches for lower electronic states (159 atoms): 199 s on one H100.", "HISS relaxation of the perfect supercell, and band edges in the primitive cell, in our DFT code (160 atoms): 34 s on one H200.", "r²SCAN in our DFT code: both charges' relaxations, the points of both curves, and the searches for lower electronic states (159 atoms): 719 s on 32 vCPUs (AMD EPYC 9755).", "r²SCAN relaxation of the perfect supercell, and band edges in the primitive cell, in our DFT code (160 atoms): 12 s on one H200."]}